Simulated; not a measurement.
{"formula": "NbCoAs", "space_group": "Pnma", "property": "dilute substitutional solute", "of": {"solute": "V"}, "method": {"name": "r²SCAN supercell, relaxed in a fixed cell and corrected for its strain", "program": "dft", "known_error": "In pure non-magnetic metals, plain r²SCAN missed 22 measured heats of solution by 0.13 eV on average and up to 0.5, 32 changes of volume by 0.6 Å³ and up to 3.8, with transition metals' the worst, and 18 bindings with a vacancy by 0.07 eV and up to 0.2, and all three heats at saturation were 0.3 to 0.7 eV too high; no compound was checked; no magnet was checked in this functional."}, "notes": ["One atom of V took the place of one of Nb or Co or As in a ferromagnetic supercell of 48 atoms that repeats every 9.5 Å, and the atoms were relaxed in the fixed cell. Each of three unlike sites was calculated.", "The remaining notes are on the crystal's structure and ground state.", "r²SCAN puts the magnetic metals Cr, Fe and Co too low in energy beside many of their compounds, so one that has been made can seem unstable, most of all where that element is among its competing phases.", "r²SCAN can give a metal moments that are too large, or that the real one lacks, and can choose the wrong order."], "values": {"replaces": "Nb", "heat_of_solution_from_its_element_eV": -0.77, "chemical_potential_of_the_replaced_atom_for_that_heat_from_its_element_eV": -1.17, "heat_of_solution_at_saturation_eV": 0.14, "change_of_volume_Å3_per_solute_atom": -3.1, "solute_moment_μB": 1.5}, "structure": {"cell": {"a": 6.302, "b": 3.715, "c": 7.139}, "sites": [["Nb", "4c", 0.02, 0.25, 0.1712], ["Co", "4c", 0.1462, 0.25, 0.5659], ["As", "4c", 0.28, 0.25, 0.8793]], "relaxed_in": "r²SCAN", "starting_structure": "a calculated one from the Materials Project"}, "ground_state": {"method": "r²SCAN", "program": "dft", "energy_above_hull_meV_per_atom": 32, "magnetic_order": "ferromagnetic"}, "notes_on_the_results": {"notes": ["Its heat of solution on Nb is −0.77 eV, counted from bcc V (space group Im-3m), so dissolving it gives off heat. By these energies the host lies above a mixture of other phases, and so can't grow in equilibrium. The conditions that those would set stand in for its growth, and of them the one that favours the solute most is taken, with a chemical potential, counted from the element at 0 K, of −1.17 eV for Nb, in equilibrium with elemental Co, solid NbAs from the Materials Project and solid CoAs₂ from the Materials Project. The heat would be 0.05 eV on Co and 0.60 eV on As, in the growth that favours each. So those differences needn't be site preferences. The V prefers the site of Nb to that of Co by 0.82 eV where the host is grown poorest in Nb or Co, and the site of Co to that of Nb by 0.01 eV where it is poorest in As. At saturation the heat on Nb is 0.14 eV, with chemical potentials, counted from the elements at 0 K, of −0.42 eV for V and −0.68 eV for Nb, in equilibrium with elemental Co, solid NbAs from the Materials Project, solid V₄As₃ from the Materials Project and solid V₄Co₅As₅ from OQMD. That heat depends on how stable solid V₄Co₅As₅ really is, for which only a predicted structure was used. The higher the heat at saturation, the less dissolves. The host lies 32 meV per atom above its competing phases of other formulas, and is taken as level with them for the chemical potentials, which is a convention: setting them by the host and some of those phases could move a heat by many times that much.", "With the V on Nb, relaxing moves the nearest atoms: 5 As by 0.05 Å inwards on average; 6 Co by 0.01 Å inwards on average; 2 Nb by 0.02 Å outwards. The V ends 0.03 Å off the site, and as nearest neighbours has 5 As at 2.59 to 2.63 Å, 6 Co at 2.82 to 2.91 Å and 2 Nb at 3.13 Å. By the cell's stress and the host's bulk modulus, each atom of V would shrink the crystal by 3.1 Å³, or 23% of a mean atom's volume. The V has a moment of 1.52 μB, along the host's. It changes the crystal's net moment by +0.83 μB.", "On Co the V would change the volume by +3.4 Å³, has a moment of 0.75 μB against the host's, and has 4 As at 2.40 to 2.48 Å, 2 Co at 2.76 Å and 2 Nb at 2.82 Å. On As it would change the volume by +1.2 Å³, has a moment of 0.42 μB along the host's, and has 4 Co at 2.31 to 2.42 Å and 5 Nb at 2.55 to 2.72 Å.", "No site between the atoms was calculated. Each cell was relaxed again after the V had been pushed 0.3 Å off its place, so that no symmetry could hold it. That gained no more than 0.02 eV. A lower form may still have been missed. Zero-point motion and the entropy of vibrations are left out."]}, "run_times": {"this_property": ["Choice of a supercell: 2 s on 16 vCPUs (AMD EPYC).", "r²SCAN single point, 12 runs (spin-polarised): from 16 s (12 atoms, 864 k-points) to 11 min (48 atoms, 6×6×6 k-mesh) on 16 vCPUs, summing to 37 min.", "r²SCAN relaxation in a fixed cell, 9 runs (48 atoms, 3×3×3 k-mesh, spin-polarised): from 43 s (4 steps) to 4.0 min (5 steps) on 16 vCPUs, summing to 16 min.", "Together these used 14 vCPU-hours.", "Its runs, timed or not, include those on the perfect crystal, but not any shared ones behind its elements' energies and its competing phases."]}}